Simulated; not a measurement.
{"formula": "MgTe3O8", "space_group": "C2/c", "property": "electric field gradients and quadrupole couplings", "method": {"name": "r²SCAN", "program": "dft", "known_error": "In our tests on 74 crystals, 83 quadrupole couplings of various elements lay typically 10% from the measured ones, and within 25% four times in five, though small ones can be far off."}, "notes": ["The gradients are for atoms at rest. Vzz is the tensor's principal value of largest size. A coupling is the size of eQVzz/h, for the isotope's tabulated quadrupole moment Q (Stone, IAEA, INDC(NDS)-0833, 2021). A site's number counts its element's sites in the structure's order.", "Spin–orbit coupling is left out, which can move the gradients at and beside Te. In our tests it moved some heavy elements' by next to nothing, and Bi's in Bi₂Se₃ by over half.", "The remaining notes are on the crystal's structure and ground state.", "The gap in r²SCAN is typically 20 to 30% too narrow, by our tests."], "caution": "Some of these results are doubtful; see the notes after them.", "structure": {"cell": {"a": 12.294, "b": 5.383, "c": 10.07, "beta": 116.57}, "sites": [["Mg", "4e", 0, 0.457, 0.25], ["Te", "4a", 0, 0, 0], ["Te", "8f", 0.2199, 0.0758, 0.8608], ["O", "8f", 0.0759, 0.229, 0.6632], ["O", "8f", 0.1048, 0.1154, 0.4115], ["O", "8f", 0.1049, 0.2504, 0.1252], ["O", "8f", 0.1767, 0.3977, 0.9093]], "relaxed_in": "r²SCAN", "starting_structure": "a guess, made by putting other elements into another crystal's structure, and relaxing or resizing it with learned potentials"}, "values": {"sites": {"Mg": {"Vzz_1e21_V_per_m2": -0.74, "asymmetry": 0.95, "Vzz_axis": "at 23° to its shortest bond (to O)", "isotope": "25Mg", "quadrupole_coupling_size_MHz": 3.56, "highest_NQR_line_MHz": 0.948}, "Te1": {"Vzz_1e21_V_per_m2": 13.6, "asymmetry": 0.71}, "Te2": {"Vzz_1e21_V_per_m2": -44.4, "asymmetry": 0.01}, "O1": {"Vzz_1e21_V_per_m2": 10.4, "asymmetry": 0.8, "isotope": "17O", "quadrupole_coupling_size_MHz": 6.47, "highest_NQR_line_MHz": 1.77}, "O2": {"Vzz_1e21_V_per_m2": 11.4, "asymmetry": 0.82, "isotope": "17O", "quadrupole_coupling_size_MHz": 7.05, "highest_NQR_line_MHz": 1.92}, "O3": {"Vzz_1e21_V_per_m2": 12.1, "asymmetry": 0.46, "isotope": "17O", "quadrupole_coupling_size_MHz": 7.49, "highest_NQR_line_MHz": 2.16}, "O4": {"Vzz_1e21_V_per_m2": 10.1, "asymmetry": 0.95, "isotope": "17O", "quadrupole_coupling_size_MHz": 6.22, "highest_NQR_line_MHz": 1.66}}}, "ground_state": {"method": "r²SCAN", "program": "dft", "energy_above_hull_meV_per_atom": 50, "magnetic_order": "none"}, "notes_on_the_results": {"notes": ["Where the asymmetry is near 1, Vzz's sign and axis say little.", "The remaining notes are on the crystal's structure and ground state.", "Learned potentials relaxed some other structures of this formula and put them higher, and DFT didn't calculate them, so one may still be lower."]}, "run_times": {"this_property": ["r²SCAN single point with electric field gradients (24 atoms, 144 k-points): 8 s on 16 vCPUs (AMD EPYC)."]}}